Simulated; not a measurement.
{"formula": "CeAuIn", "space_group": "P-62m", "property": "a calculation that gave no result", "of": {"calculation": "a slab", "settings": {"faces": 3, "most_electrons": 2100, "hybrid_electrons": 1200, "states": true, "thickness": 12, "hybrid": false}, "face": "(1 0 -1 0)", "cut": "2 of 2"}, "method": {"name": "a slab, for the crystal as relaxed in r²SCAN", "program": "dft"}, "notes": ["The remaining notes are on the crystal's structure and ground state.", "r²SCAN leaves the 4f electron of trivalent Ce at the Fermi level, which can make an insulator a metal. A partly filled 4f shell has several states in r²SCAN, and a calculation can end in one that is up to 0.1 eV per atom above the lowest.", "r²SCAN can give a metal moments that are too large, or that the real one lacks, and can choose the wrong order."], "caution": "The crystal's structure or ground state is in some doubt; see the notes after the results.", "structure": {"cell": {"a": 7.766, "c": 4.269}, "sites": [["Ce", "3f", 0.4146, 0, 0], ["Au", "1a", 0, 0, 0], ["Au", "2d", "1/3", "2/3", 0.5], ["In", "3g", 0.7523, 0, 0.5]], "relaxed_in": "r²SCAN", "starting_structure": "a measured one from the Crystallography Open Database"}, "ground_state": {"method": "r²SCAN", "program": "dft", "energy_above_hull_meV_per_atom": 0, "magnetic_order": "ferromagnetic", "kind_of_order_is_decided_in_this_method": false}, "notes_on_the_results": {"notes": ["The slab of (1 0 -1 0) gave no values. A run needed more time or memory than it was given.", "The remaining notes are on the crystal's structure and ground state.", "One compound that might be among its lowest competing phases, Ce₂Au₃In₅ (space group Pnma, with 80 atoms in its primitive cell), went uncalculated, so the energy above the hull may be too low.", "The magnetic order is undecided, since the lowest states are too close to rank with confidence.", "The magnetic order is in doubt, since the runs that ranked the orders may have filled the orbitals differently."]}, "run_times": {"this_calculation": ["The learned potential PET-OMat, first guess at the structure, which DFT may not use (9 atoms): 8 s on 4 vCPUs (AMD EPYC).", "The learned potential PET-OMat, screening and relaxations of candidate slabs, 3 runs (at most 96 atoms): from 33 s (1 face) to 3.5 min (11 faces) on 16 vCPUs, summing to 4.7 min.", "r²SCAN relaxation in a fixed cell, with its SCF unconverged, 5 runs (spin-polarised, cell with vacuum): from 7.1 min (27 atoms, 25 k-points) to 88 min (36 atoms, 25 k-points) on 16 vCPUs, summing to 3.4 h.", "r²SCAN relaxation in a fixed cell, with its SCF unconverged, 2 runs (72 atoms, 15 k-points, spin-polarised, cell with vacuum): 2.7 to 3.7 h each on 32 vCPUs (AMD EPYC).", "r²SCAN relaxation in a fixed cell (36 atoms, 25 k-points, spin-polarised, cell with vacuum, 6 steps): 3.8 h on 32 vCPUs (AMD EPYC).", "r²SCAN relaxation in a fixed cell, 2 runs (spin-polarised, cell with vacuum, 4 steps): 49 min (18 atoms, 45 k-points) and 55 min (27 atoms, 25 k-points) on 16 vCPUs (AMD EPYC).", "r²SCAN single point, with its SCF unconverged, 3 runs (spin-polarised): from 16 min (18 atoms, 91 k-points, cell with vacuum) to 1.7 h (36 atoms, 49 k-points, cell with vacuum) on 16 vCPUs (AMD EPYC), summing to 2.3 h.", "r²SCAN single point, 3 runs (spin-polarised): from 24 min (9 atoms, 1,127 k-points) to 3.4 h (36 atoms, 49 k-points, cell with vacuum) on 32 vCPUs, summing to 4.3 h.", "r²SCAN single point, 3 runs (spin-polarised): from 2.4 min (9 atoms, 784 k-points) to 71 min (27 atoms, 49 k-points, cell with vacuum) on 16 vCPUs (AMD EPYC), summing to 85 min.", "r²SCAN relaxation in a fixed cell, out of memory, 2 runs (spin-polarised, cell with vacuum): 4 s (72 atoms, 15 k-points) and 4 s (36 atoms, 25 k-points) on 32 vCPUs.", "Together these used 605 vCPU-hours."]}}